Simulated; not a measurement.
{"formula": "BaYCuSe3", "space_group": "Cmcm", "property": "point defect", "of": {"defect": "Zr on Y's site"}, "method": {"name": "HSE06 supercell at one k-point, with the atoms held where r²SCAN+rVV10 left them after a search in PBEsol, and corrected for its size", "program": "VASP 6.6.1, with our DFT code for the band gap and the permittivities, and pydefect 0.10.1 for the correction"}, "notes": ["Charges from +1 to −1 were calculated, in a supercell of 60 atoms whose images lie 10.6 Å apart. There, at one mean-value k-point, away from Γ, VASP relaxed eleven defect structures with PBEsol, and then, with r²SCAN+rVV10, the best at each charge that the defect held. A relaxation stops, often at its first step in the second functional, once it is predicted to gain under 4 meV more in the first or 8 meV in the second, and that gain is counted. One that runs out of steps may have up to 50 meV left. The size correction (after Kumagai and Oba) uses a static permittivity of 12.4 to 15.9 by axis.", "VASP then ran HSE06 on four of the defect's structures and on the perfect cell, with the atoms held. Those are the states that were stable in r²SCAN or might become so, with any other spin that lay lowest in PBEsol but that neither of the two could hold, and the hybrid hasn't tested any other charge. The valence-band top is the perfect cell's highest level, moved by r²SCAN's step from its k-point to the true top, and the gap of 1.8 eV is HSE06's by our DFT code.", "Only the nearest neighbours are listed, so longer bonds may be left out.", "The remaining notes are on the crystal's structure and ground state.", "r²SCAN+rVV10 puts Cu's and Ag's filled d levels too high, so such a compound's gap is typically 0.6 to 1.1 eV too narrow, and can close."], "caution": "Some of these results are doubtful; see the notes after them.", "structure": {"cell": {"a": 4.148, "b": 13.908, "c": 10.591}, "sites": [["Ba", "4c", 0, 0.2538, 0.25], ["Y", "4a", 0, 0, 0], ["Cu", "4c", 0, 0.533, 0.25], ["Se", "4c", 0, 0.9321, 0.25], ["Se", "8f", 0, 0.3648, 0.5616]], "relaxed_in": "r²SCAN+rVV10", "starting_structure": "a calculated one from the Materials Project"}, "values": {"host_band_gap_eV": 1.78, "stable_charges": [1, 0], "further_charges_may_be_stable": true, "transition_levels": [{"charges": "+1/0", "above_valence_band_eV": 1.47, "below_conduction_band_eV": 0.3}]}, "ground_state": {"method": "r²SCAN+rVV10", "program": "our DFT code", "energy_above_hull_meV_per_atom": 0, "magnetic_order": "none"}, "notes_on_the_results": {"notes": ["As the Fermi level rises through the gap, the defect's charge goes from +1 to 0. (+1/0) lies 1.47 eV above the valence-band top and 0.30 eV below the conduction-band bottom. No negative state was found to be stable in the gap (but no starting structure put a second electron into the first one's distortion).", "Counting from the valence-band top, the study from r²SCAN+rVV10's energies, in the same gap, has (+1/0) at 1.39 eV. That study's energy at a charge of 0 isn't plain r²SCAN's, whose self-interaction tends to spread a carrier. The trapped electron's energy is taken from its orbital, as calculated in the same structure without that carrier.", "At a charge of +1, it has 6 Se at 2.74 Å and 4 Cu at 3.36 Å, where Y had 6 Se at 2.81 to 2.87 Å and 4 Cu at 3.39 Å. At a charge of 0, with one unpaired electron and 83% of the atoms' spin on one Zr, it has 6 Se at 2.73 to 2.81 Å and 4 Cu at 3.37 Å, where Y had 6 Se at 2.81 to 2.87 Å and 4 Cu at 3.39 Å.", "With self-interaction taken out, the study in r²SCAN traps an electron 0.39 eV from the conduction-band bottom, at a charge of 0. Methods can differ by half an eV or more on such a carrier, even on one structure.", "Where Zr has a partly filled d or f shell, its levels are less sure, since its structures and spins come from semilocal functionals, and a hybrid too can misplace such a shell. At a charge of −1 the extra electrons spread widely from each of the search's usual starting structures that settled in PBEsol, whose conduction band lies too low. So four distorted starting structures were relaxed again at a k-point where that band lies 0.48 eV higher. None gave a settled structure with those electrons localised in the gap. A DX centre isn't ruled out."], "on_the_method": {"known_error": "Twenty donors' levels were 0.13 eV from measured ones on average, but the eight deeper than 0.1 eV were 0.3 off and the worst 1.2."}}, "run_times": {"this_property": ["Our DFT code, r²SCAN single point, 2 runs (12 atoms): 16 s (144 k-points) and 19 s (48 k-points) on 4 vCPUs (AMD EPYC).", "Our DFT code, r²SCAN single point with band energies, 2 runs (12 atoms, 48 k-points): 17 s (bands at 8 k-points) and 29 s (bands at 52 k-points) on 4 vCPUs (AMD EPYC).", "Our DFT code, HSE06 single point with band energies (12 atoms, 81 k-points, bands at 2 k-points): 4.0 min on 16 vCPUs (AMD EPYC).", "Our DFT code, r²SCAN single point with band energies (12 atoms, 96 k-points, bands at 4 k-points): 18 s on 4 vCPUs (AMD EPYC).", "Our DFT code, r²SCAN DFPT Γ-point phonons, permittivity and Born charges with their ground state (12 atoms, 96 k-points, further k-points of its own for the field's response): 79 s on 16 vCPUs (AMD EPYC).", "pydefect, finite-size charge corrections, 19 runs: 2 to 4 s each on 4 vCPUs (AMD EPYC), summing to 54 s.", "Its runs, timed or not, include those on the perfect crystal, and the semilocal search for the defect's structures."]}}